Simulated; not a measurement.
{"formula": "Rb2Sb2Se3S", "space_group": "P1", "property": "point defect", "of": {"defect": "F on Se's site", "site": ["Se", "1a", 0.8017, 0.6285, 0.4579]}, "method": {"name": "r²SCAN+rVV10 supercell at one k-point, searched from several starting structures in PBEsol, corrected for its size, and set against HSE06's band edges", "program": "VASP 6.6.1, with our DFT code for the band edges and the permittivity, and pydefect 0.10.1 for the correction"}, "notes": ["Charges from +1 to −1 were calculated, in a supercell of 48 atoms whose images lie 12.6 Å apart. There, at one mean-value k-point, away from Γ, VASP relaxed 14 defect structures with PBEsol, and then, with r²SCAN+rVV10, the best at each charge that the defect held. A relaxation stops, often at its first step in the second functional, once it is predicted to gain under 4 meV more in the first or 8 meV in the second, and that gain is counted. One that runs out of steps may have up to 50 meV left. The size correction (after Kumagai and Oba) uses a static permittivity of 5 to 32 by axis. Of three sites it is on the one that is lowest at a charge of +1, by 0.06 and 0.07 eV in PBEsol. Its other charges were started only there, and on another site its levels may differ.", "Only the nearest neighbours are listed, so longer bonds may be left out.", "The remaining notes are on the crystal's structure and ground state.", "The gap in r²SCAN+rVV10 is typically 20 to 30% too narrow, by our tests."], "caution": "Some of these results are doubtful; see the notes after them.", "values": {"host_band_gap_eV": 2.14, "stable_charges": [1, -1], "transition_levels": [{"charges": "+1/-1", "above_valence_band_eV": 1.38, "below_conduction_band_eV": 0.77}], "formation_energy_with_fermi_level_at_valence_band_top_eV": {"+1": -0.39, "-1": 2.37}, "formation_energy_with_fermi_level_in_mid_gap_eV": 0.69, "growth_for_these_energies": {"favours_the_defect": "most", "chemical_potentials_from_elements_at_0_K_eV": {"F": -3.77, "Se": -0.61}, "in_equilibrium_with": ["the phases into which the crystal would decompose, in its place", "elemental Sb", "solid RbSbSe₂ from the Materials Project", "solid RbF from the Materials Project", "solid Rb₂SbF₅ (structure by analogy)"]}}, "structure": {"cell": {"a": 6.63, "b": 6.794, "c": 7.117, "alpha": 113.72, "beta": 106.92, "gamma": 93.58}, "sites": [["Rb", "1a", 0, 0, 0], ["Rb", "1a", 0.3137, 0.7146, 0.4805], ["Sb", "1a", 0.5668, 0.44, 0.9929], ["Sb", "1a", 0.7319, 0.2567, 0.4662], ["Se", "1a", 0.3674, 0.2346, 0.5242], ["Se", "1a", 0.8017, 0.6285, 0.4579], ["Se", "1a", 0.9313, 0.4637, 0.9297], ["S", "1a", 0.5105, 0.0928, 0.0101]], "relaxed_in": "r²SCAN+rVV10", "starting_structure": "a calculated one from the Open Quantum Materials Database"}, "ground_state": {"method": "r²SCAN+rVV10", "program": "our DFT code", "energy_above_hull_meV_per_atom": 21, "magnetic_order": "none"}, "notes_on_the_results": {"notes": ["Aligned by the mean electrostatic potential, HSE06's valence-band top lies 0.22 eV below r²SCAN+rVV10's, and its conduction-band bottom 0.28 eV above r²SCAN+rVV10's, whose gap is 1.64 eV with the supercell's settings. These values leave out spin–orbit coupling, which narrows the ground state's gap by 0.05 eV. Unless it is said below, a deep level stays put while those edges move, so its depth changes by that edge's shift.", "The level (+1/−1) takes more than one electron at once (negative U), and there the charge 0 lies 0.17 eV higher with its electron self-trapped (and its self-interaction taken out).", "At a charge of +1, it has 1 Sb at 2.03 Å and 2 Rb at 3.04 to 3.11 Å, where Se had 2 Sb at 2.57 to 2.89 Å and 3 Rb at 3.35 to 3.43 Å (of which 1 Rb is now 3.56 Å away and 1 Sb is now 3.50 Å away), and lies 0.7 Å off the site. At a charge of −1, it has 1 Sb at 2.42 Å and 3 Rb at 2.79 to 3.07 Å, where Se had 2 Sb at 2.57 to 2.89 Å and 3 Rb at 3.35 to 3.43 Å (of which 2 Sb are now 3.77 to 4.47 Å away), and lies 1.8 Å off the site, and one Rb atom has moved 0.9 Å towards the defect's site.", "These energies put the crystal 21 meV per atom above its competing phases of other formulas, which is within the functional's error, so it is taken as level with them, which narrows the chemical potentials' range or fixes them.", "The following capture's numbers are only for information, and aren't settled, since one of its two states is never stable. At a charge of 0 the defect can capture a hole from the valence-band top, which frees 1.55 eV. The atoms then move, by 7.5 amu^½ Å in mass-weighted distance, and give 0.77 eV to phonons, so the emission peaks at 0.78 eV. Of that relaxation, 0.16 eV is the correction for the cell's size, mostly for the ions' polarisation beyond it. The motion and its forces are only those within the cell. By the forces that set off that motion, the phonons' mean energy is 14 meV, and so the Huang–Rhys factor is 53. That makes the band 0.25 eV wide at half its height in the cold, and 0.47 eV at 300 K. The two states' parabolas cross 0.20 eV up, which is the classical barrier to capture without light. Any error in HSE06's gap passes into these energies. This capture is at the level (+1/0), 1.55 eV above the valence-band top and 0.60 eV below the conduction-band bottom. That isn't among the levels above, since the state at a charge of 0 misses being stable by 0.17 eV where it comes nearest. In that state the electron traps itself. 41% of its orbital is on one Sb, with 24% in all on two Se and 7% on another Sb nearby. The first Sb's 3 bonds to Se, of 2.54 to 2.95 Å, change by between −0.18 and +0.51 Å, and its bond to S, of 2.71 Å, lengthens by 0.20 Å. The Sb moves 0.22 Å relative to those neighbours.", "At a charge of +1 and −1 at least one starting structure didn't settle, or rearranged the whole cell, and is left out.", "With the Fermi level at the valence-band top, the formation energy is 1.16 eV at a charge of 0. By these runs that charge is never stable.", "F₂ is taken as no richer than at 1000 K and 1 bar, and all else is at 0 K. With the Fermi level less than 0.39 eV above the valence-band top its energy is below zero, so it would form until it had pushed the Fermi level back."], "on_the_method": {"known_error": "Twenty donors' levels were 0.15 eV from measured ones on average, but the seven deeper than 0.1 eV were 0.4 off and the worst 1.4; formation energies were 0.5 eV off for Schottky and Frenkel pairs, nearly all in halides, and a like calculation of neutral oxygen vacancies was 0.8 eV off."}}, "run_times": {"this_property": ["Our DFT code, r²SCAN single point (8 atoms, 36 k-points): 9 s on 4 vCPUs (Intel Xeon).", "Our DFT code, r²SCAN single point (8 atoms, 150 k-points): 10 s on 16 vCPUs (Intel Xeon).", "Our DFT code, r²SCAN single point with band energies (8 atoms, 36 k-points, bands at 155 k-points): 17 s on 16 vCPUs (Intel Xeon).", "Our DFT code, r²SCAN single point with band energies, 4 runs (8 atoms): from 15 s (36 k-points, bands at 15 k-points) to 26 s (36 k-points, bands at 80 k-points) on 4 vCPUs (Intel Xeon), summing to 81 s.", "Our DFT code, HSE06 single point with band energies (8 atoms, 48 k-points, bands at 3 k-points): 3.4 min on 16 vCPUs (Intel Xeon).", "Our DFT code, r²SCAN DFPT Γ-point phonons, permittivity and Born charges with their ground state (8 atoms, 4×4×4 k-mesh, further k-points of its own for the field's response): 54 s on 16 vCPUs (AMD EPYC).", "pydefect, finite-size charge corrections, 20 runs: 1 to 2 s each on 4 vCPUs (AMD EPYC), summing to 36 s.", "Its runs, timed or not, include those on the perfect crystal, and any on an element, but not those behind its hull of competing phases."]}}